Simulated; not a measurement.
{"formula": "Nb3Fe3N", "space_group": "Fd-3m", "property": "pair of antisites", "of": {"defect": "Fe and Nb on each other's sites", "charge": 0}, "method": {"name": "r²SCAN supercell, relaxed in a fixed cell", "program": "dft", "known_error": "It wasn't checked against measurement; in our tests larger cells changed it by up to 0.52 eV, and may change it by more where the two atoms aren't neighbours or leave their sites."}, "notes": ["Two nearby atoms of unlike elements, from among Fe and Nb, were exchanged in a ferromagnetic supercell of 56 atoms that repeats every 8.1 Å, and all atoms were relaxed in the fixed cell.", "An element's sites are numbered in the order in which the structure lists them.", "The remaining notes are on the crystal's structure and ground state.", "r²SCAN can give a metal moments that are too large, or that the real one lacks, and can choose the wrong order."], "values": {"energy_to_exchange_two_nearby_atoms_eV": 1.69}, "structure": {"origin_choice": 2, "cell": {"a": 11.442}, "sites": [["Nb", "48f", 0.4348, 0.125, 0.125], ["Fe", "16c", 0, 0, 0], ["Fe", "32e", 0.2048, 0.2048, 0.2048], ["N", "16d", 0.5, 0.5, 0.5]], "relaxed_in": "r²SCAN", "starting_structure": "a calculated one from the Materials Project"}, "ground_state": {"method": "r²SCAN", "program": "dft", "energy_above_hull_meV_per_atom": 0, "magnetic_order": "ferromagnetic"}, "notes_on_the_results": {"notes": ["The cheapest pair is Fe1–Nb (2.93 Å), whose exchange takes 1.69 eV.", "The mean distance to the atoms that were nearest to each site goes from 2.45 to 2.52 Å with Nb on Fe1's site (6 Fe) and from 2.16 to 2.20 Å with Fe on Nb's site (2 N).", "The exchanged atoms' moments: Nb −0.4 μB, against −0.1 on its own site; Fe +3.1 μB, against +2.6 on its own site. Each is counted in a sphere whose size follows the atom's shortest bond, so part of a change can come from that.", "A learned potential (PET-OMat) gave DFT its first guesses, and found no other low minimum by pushing the atoms around this pair, leaving aside any in which it goes back. Also relaxed: Fe2–Nb (2.93 Å), 0.01 eV higher; Fe2–Nb (2.76 Å), 0.05 eV higher."]}, "run_times": {"this_property": ["The learned potential PET-OMat, relaxations of a supercell with an antisite pair (56 atoms, 3 defect positions): 30 s on 16 vCPUs (AMD EPYC).", "r²SCAN relaxation in a fixed cell, 4 runs (56 atoms, 25 k-points, spin-polarised): from 2.2 min (6 steps) to 2.5 min (4 steps) on 16 vCPUs, summing to 9.3 min.", "r²SCAN single point, 13 runs (spin-polarised): from 56 s (56 atoms, 25 k-points) to 10 min (56 atoms, 196 k-points) on 16 vCPUs, summing to 48 min.", "r²SCAN single point (28 atoms, 50 k-points, spin-polarised): 50 s on 4 vCPUs (Intel Xeon).", "Together these used 15 vCPU-hours.", "Its runs, timed or not, include those on the perfect crystal."]}}